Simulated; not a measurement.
{"formula": "C14H12CdN8S2", "space_group": "C2/c", "property": "orbital make-up of the electronic states", "method": {"name": "r²SCAN+rVV10, with Löwdin's projections of the states", "program": "our DFT code", "known_error": "In our tests on 61 crystals, our DFT code and VASP agreed within 0.05 eV on a centre and 1 point on a share nine times in ten, but another choice of orbitals often changes a share by 10 to 60% of itself, and typically moves a centre by 0.1 eV, or by 0.3 for an early metal's d and 0.7 for a metal's p."}, "notes": ["Our DFT code projects the states on free atoms' orbitals, made orthogonal by Löwdin's method, and our own script averages over energy, so counts and shares are approximate.", "A shell's centre is the mean energy of the middle 80% of its filled states, over all its element's atoms, and its marks are the means around their 10% and 90% points. Its count includes its share of the bonds, so a formally empty shell has one too.", "In our tests against measurement (in arXiv:1505.05245 and arXiv:2007.11150), r²SCAN put the d states of Zn and Cd 1.6 to 3.2 eV too high.", "Energies are from the valence-band top, and states are counted down to −12 eV, or −17 for Cd 4d. A shell may have gaps between its marks, so its centre is a mean and needn't be a level. Weight in a distant band can pull a mark far out, and the centre too.", "The shares of the highest filled and the lowest empty state are means over any states that are degenerate with them. Those within 0.3 eV can differ, since a flatter band nearby can outweigh that state.", "The rest of the states lies in shells that aren't named, such as most elements' outer s, or in no orbital, as between the atoms. Most metals' empty p shells aren't projected on, so their neighbours' counts and shares take in part of that weight.", "The remaining notes are on the crystal's structure and ground state.", "The gap in r²SCAN+rVV10 is typically 20 to 30% too narrow, by our tests."], "caution": "Some of these results are doubtful; see the notes after them.", "structure": {"cell": {"a": 22.763, "b": 9.364, "c": 7.83, "beta": 98.79}, "sites": [["Cd", "4c", 0.25, 0.25, 0], ["C", "8f", 0.0216, 0.1362, 0.4726], ["C", "8f", 0.0313, 0.12, 0.9606], ["C", "8f", 0.0463, 0.2829, 0.4515], ["C", "8f", 0.0527, 0.0154, 0.4329], ["C", "8f", 0.1371, 0.4389, 0.804], ["C", "8f", 0.1369, 0.2404, 0.6755], ["C", "8f", 0.2144, 0.0797, 0.3493], ["N", "8f", 0.0906, 0.4472, 0.6811], ["N", "8f", 0.0912, 0.3191, 0.6003], ["N", "8f", 0.1668, 0.3134, 0.8059], ["N", "8f", 0.2406, 0.0138, 0.9263], ["H", "8f", 0.0121, 0.3651, 0.4459], ["H", "8f", 0.0557, 0.2139, 0.9304], ["H", "8f", 0.0673, 0.2895, 0.3352], ["H", "8f", 0.0934, 0.0276, 0.3779], ["H", "8f", 0.1511, 0.4755, 0.3931], ["H", "8f", 0.1473, 0.1342, 0.6356], ["S", "8f", 0.1774, 0.2103, 0.2451]], "relaxed_in": "r²SCAN+rVV10", "starting_structure": "a measured one from the Crystallography Open Database"}, "values": {"filled_shells": {"Cd 4d": {"electrons_per_atom": 10.0, "centre_eV": -6.76, "lower_mark_eV": -7.5, "upper_mark_eV": -5.0}, "C 2p": {"electrons_per_atom": 2.6, "centre_eV": -5.01, "lower_mark_eV": -9.5, "upper_mark_eV": -1.4}, "N 2p": {"electrons_per_atom": 3.5, "centre_eV": -4.31, "lower_mark_eV": -9.6, "upper_mark_eV": -1.2}, "H 1s": {"electrons_per_atom": 0.7, "centre_eV": -6.23, "lower_mark_eV": -10.1, "upper_mark_eV": -3.2}, "S 3p": {"electrons_per_atom": 4.4, "centre_eV": -1.85, "lower_mark_eV": -5.9, "upper_mark_eV": -0.1}}, "shares_within_0.3_eV_of_the_valence_band_top_percent": {"S 3p": 65, "N 2p": 28, "C 2p": 3, "Cd 4d": 2, "the rest": 2}, "shares_within_0.3_eV_of_the_conduction_band_bottom_percent": {"C 2p": 79, "N 2p": 9, "H 1s": 3, "the rest": 8}, "shares_of_the_highest_filled_state_percent": {"S 3p": 66, "N 2p": 27, "C 2p": 4, "Cd 4d": 1, "the rest": 1}, "shares_of_the_lowest_empty_state_percent": {"C 2p": 82, "N 2p": 6, "H 1s": 3, "the rest": 8}}, "ground_state": {"method": "r²SCAN+rVV10", "program": "our DFT code", "energy_above_hull_meV_per_atom": 236, "magnetic_order": "none"}, "notes_on_the_results": {"notes": ["What a shell has below the lowest energy that is counted, as in the 2s bands of N, O and F, is left out, so its count can be short. That limit may run through a band here, so the marks and centres of H 1s may depend on it."]}, "run_times": {"this_property": ["Our DFT code, r²SCAN+rVV10 single point with density of states (74 atoms, 36 k-points, 7×7×7 k-mesh for the density of states): 1.9 min on 16 vCPUs (AMD EPYC)."]}}